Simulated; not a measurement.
{"subject": "Segregation of O as an interstitial to the coincidence interface of Si-terminated NiSi2(111) with Ti-terminated TiN(111)", "series": ["Guests as interstitials at the coincidence interface of Si-terminated NiSi2(111) with Ti-terminated TiN(111), in which the guest changes", "O as an interstitial at the interfaces of NiSi2 (fluorite), in which the other material or the faces that meet changes"], "method": "Plane-wave PAW r²SCAN, at a cutoff of 540 eV, with no spin–orbit coupling, zero-point energy or entropy. The periodic cell has 189 sites and one guest for every 0.88 nm² of the interface, 10.1 Å from its images. Its size is fixed, and its second interface, whose atoms are held, is 16.0 Å away across the NiSi2. The learned potential PET-MAD proposed forms at the interface from 66 starts. r²SCAN relaxed 6 of those forms, mostly the likeliest to be lowest. The perfect crystal, in a cell of 96 sites, was searched likewise. Throughout, the perfect crystal included, the guest is an added atom. It may prefer another sort of site, which isn't compared here. A guest beside a vacancy wasn't tried, and a large one may lie lower there. Nor was it tried on the sites of the TiN or inside that, where it may lie lower. Relaxations ran to 0.015 eV/Å, looser than the program's default, on 4 k-points with a Gaussian smearing of 0.25 eV. Each energy is a single point on 27 k-points, at a smearing of 0.15 eV, with a search for lower electronic states, extrapolated to no smearing. In those the program solves a few k-points and interpolates to the rest, which isn't its default, and the search's trials take a coarser mesh. The other cells' meshes are about as dense. The other methods are such single points on r²SCAN's lowest structures, scaled to their own volume of NiSi2: PBEsol (510 eV, lengths × 1.0007) and RPBE (510 eV, lengths × 1.0174). Neighbours are an element's atoms up to 1.25 times as far as its nearest. A segregation energy is a form's energy less that of the guest's lowest form in the perfect crystal, so a negative one means that the interface binds it. Whether the guest would dissolve or precipitate isn't tested.", "known_errors": "In our tests on 6 cases at interfaces, twice the area moved the lowest segregation energy by 0.04 eV on average (8% of the mean size, and at most 0.11 eV), and the change in the work of separation by 0.07 eV on average (8% of the mean size, and at most 0.18 eV). Harder searches on other potentials found a form over 0.05 eV lower, in the bulk or at the interface, in none of 20 random cases, and on the faces in 4 of 20. None of those tests had a compound wire or SiO2. An added guest in a conducting compound has many forms. ", "lab_check": "Too few measurements could be compared to pass or fail our segregation energies at interfaces. Against the only one, a loosely measured enthalpy at Al's interface with Al₂O₃, r²SCAN bound the guest too weakly, by 57% of the measured size.", "clean_interface": {"method": "r²SCAN", "surface_cells_of_wire_and_partner": [7, 12], "angle_between_their_shortest_lattice_vectors_deg": 10.9, "wire_strain_percent": 0, "partner_principal_strains_percent": [-2.8, -2.8], "wire_thickness_A": 16.0, "partner_thickness_A": 9.5, "wire_atoms_in_a_full_layer": 21, "wire_atoms_added_at_the_interface": 0, "wires_outer_layers": [{"atoms": 21, "spacing_from_the_partners_first_layer_A": 2.79}], "pairs_across_the_interface": {"Ni-N": {"shortest_A": 3.99}, "Ni-Ti": {"shortest_A": 2.99, "within_3.41_A": {"pairs_per_nm2": 13.7, "mean_A": 3.09}}, "Si-N": {"shortest_A": 3.36}, "Si-Ti": {"shortest_A": 2.43, "within_3.25_A": {"pairs_per_nm2": 27.3, "mean_A": 2.75}}}, "a_layer_of_the_wire": "It has 3 planes, over which its values are means. The outermost plane is 2.09 Å from the partner's first layer.", "work_of_separation_J_m2": 3.46, "work_of_adhesion_against_a_perfect_face_J_m2": 3.46, "work_of_parting_one_layer_within_the_wire_J_m2": 2.17, "found_by": "learned potentials' searches over translations and the number of the wire's formula units, with the lowest forms relaxed in r²SCAN. The orientation and termination were chosen, and the interface was kept sharp."}, "in_the_perfect_crystal": [{"form": "interstitial", "r²SCAN": {"nearest_site_of_the_clean_cell_A": 1.39, "guest_to_neighbours_A": {"Si": [1.67, 1.67], "Ni": [1.9]}, "guest_Voronoi_volume_A3": 11.4, "largest_move_of_the_host_A": 0.43, "guest_Bader_charge_e": -1.66, "guest_Hirshfeld_moment_muB": 0.0}, "PBEsol": {"guest_Hirshfeld_moment_muB": 0.0}, "RPBE": {"guest_Hirshfeld_moment_muB": 0.0}}], "at_the_interface": [{"form": "interstitial, on the plane", "such_places_per_nm2": 3.41, "r²SCAN": {"nearest_site_of_the_clean_cell_A": 1.26, "guest_to_neighbours_A": {"Si": [1.71], "Ti": [1.98, 2.02, 2.05]}, "guest_Voronoi_volume_A3": 10.7, "largest_move_of_the_host_A": 0.51, "guest_Bader_charge_e": -1.56, "guest_Hirshfeld_moment_muB": 0.0, "segregation_energy_eV": -2.01}, "PBEsol": {"guest_Hirshfeld_moment_muB": 0.0}, "RPBE": {"guest_Hirshfeld_moment_muB": 0.0}}, {"form": "interstitial, on the plane", "such_places_per_nm2": 3.41, "r²SCAN": {"nearest_site_of_the_clean_cell_A": 1.92, "guest_to_neighbours_A": {"Ti": [1.95, 1.95, 1.99], "Ni": [2.13], "Si": [2.63, 2.72, 2.84, 3.01]}, "guest_Voronoi_volume_A3": 10.7, "largest_move_of_the_host_A": 0.55, "guest_Bader_charge_e": -1.28, "guest_Hirshfeld_moment_muB": 0.0, "segregation_energy_eV": -1.92}}, {"form": "interstitial, on the plane", "such_places_per_nm2": 3.41, "r²SCAN": {"nearest_site_of_the_clean_cell_A": 1.38, "guest_to_neighbours_A": {"Si": [1.69], "Ti": [1.98, 1.99, 2.03]}, "guest_Voronoi_volume_A3": 10.2, "largest_move_of_the_host_A": 0.33, "guest_Bader_charge_e": -1.58, "guest_Hirshfeld_moment_muB": 0.0, "segregation_energy_eV": -1.79}}, {"form": "interstitial, on the plane", "such_places_per_nm2": 3.41, "r²SCAN": {"nearest_site_of_the_clean_cell_A": 1.38, "guest_to_neighbours_A": {"Si": [1.7], "Ti": [1.96, 2.06, 2.09]}, "guest_Voronoi_volume_A3": 10.6, "largest_move_of_the_host_A": 0.63, "guest_Bader_charge_e": -1.55, "guest_Hirshfeld_moment_muB": 0.0, "segregation_energy_eV": -1.78}}, {"form": "interstitial, on the plane", "such_places_per_nm2": 3.41, "r²SCAN": {"nearest_site_of_the_clean_cell_A": 1.21, "guest_to_neighbours_A": {"Si": [1.66], "Ti": [1.99, 2.0, 2.06]}, "guest_Voronoi_volume_A3": 10.8, "largest_move_of_the_host_A": 0.59, "guest_Bader_charge_e": -1.58, "guest_Hirshfeld_moment_muB": 0.0, "segregation_energy_eV": -1.48}}, {"form": "interstitial, on the plane", "such_places_per_nm2": 3.41, "r²SCAN": {"nearest_site_of_the_clean_cell_A": 1.95, "guest_to_neighbours_A": {"Ti": [1.94, 1.95, 1.99], "Si": [1.96], "N": [2.37], "Ni": [2.66, 3.03, 3.3]}, "guest_Voronoi_volume_A3": 9.6, "largest_move_of_the_host_A": 0.24, "guest_Bader_charge_e": -1.4, "guest_Hirshfeld_moment_muB": 0.0, "segregation_energy_eV": -1.33}}], "lowest_form": {"segregation_energy_eV": {"r²SCAN": -2.01, "PBEsol": -1.89, "RPBE": -1.76}, "agreement": "The methods agree on the sign. In r²SCAN, PBEsol and RPBE the interface binds the guest. They span 0.25 eV, or 12% of the largest."}, "cohesion": {"method": "The cell is parted between its two materials by 13 Å of vacuum, with a dipole correction, and relaxed. The change in the work of separation is the guest's energy on the faces less that in its lowest form at the interface (Rice and Wang's measure), so a positive one strengthens it and a negative one embrittles it. This is ideal brittle parting, with no plasticity, and it matters only as far as the guest gathers there. r²SCAN relaxed 5 of the potential's forms on the faces. The two materials stay joined at the cell's second interface.", "lab_check": "This sort missed its lab check, of the sign of a guest's effect on adhesion. With the guest in the lowest form that counted on either face, r²SCAN (in some cases r²SCAN+rVV10) had the right sign in 12 of 13 cases where it lowers a measured adhesion, and in 6 of 11 where it raises one (3 of 11 before we found values on oxides' faces unsound, and stopped counting them). With the guest kept on the wire's face those were 9 of 13 and 9 of 11. Most of the measurements are loose, and a bare face can be far more reactive than a real one.", "doubts": ["Some of these results are doubtful; see the notes after them."], "with_the_guest_on_the_face_of_the_wire": {"form": "added, 1.7 Å beyond the outermost plane of the face of NiSi2", "r²SCAN": {"guest_to_neighbours_A": {"Si": [1.54]}, "largest_move_of_the_host_A": 0.17, "guest_Bader_charge_e": -1.42, "guest_Hirshfeld_moment_muB": 0.0, "change_in_work_function_eV": 0.99, "segregation_energy_eV": -1.43}, "PBEsol": {"guest_Hirshfeld_moment_muB": 0.0}, "RPBE": {"guest_Hirshfeld_moment_muB": 0.0}, "change_in_work_of_separation_eV_per_guest": {"r²SCAN": 0.58, "PBEsol": 0.53, "RPBE": 0.22}, "at_this_coverage": {"r²SCAN": {"J_m2": 0.11, "percent_of_the_clean_work": 3.1}}, "agreement": "The methods agree on the sign. In r²SCAN, PBEsol and RPBE it raises the work of this parting, which isn't the easiest. They span 0.36 eV, or 62% of the largest."}, "with_the_guest_on_the_face_of_the_other_material": {"form": "added, 1.1 Å beyond the outermost plane of the face of TiN", "r²SCAN": {"guest_to_neighbours_A": {"Ti": [1.96, 1.96, 1.96]}, "largest_move_of_the_host_A": 0.08, "guest_Bader_charge_e": -1.28, "guest_Hirshfeld_moment_muB": 0.06, "change_in_work_function_eV": -0.04, "segregation_energy_eV": -4.5}, "PBEsol": {"guest_Hirshfeld_moment_muB": 0.01}, "RPBE": {"guest_Hirshfeld_moment_muB": 0.03}, "change_in_work_of_separation_eV_per_guest": {"r²SCAN": -2.49, "PBEsol": -2.53, "RPBE": -2.53}, "at_this_coverage": {"r²SCAN": {"J_m2": -0.45, "percent_of_the_clean_work": -13.1}}, "agreement": "The methods agree on the sign. In r²SCAN, PBEsol and RPBE it lowers the work of separation of the interface. They span 0.04 eV, or 2% of the largest."}, "notes_on_the_results": {"doubts": ["In r²SCAN, PBEsol and RPBE, on the faces, the cell without the guest is magnetic, and the guest can change its moments.", "The clean NiSi2 parts more easily within itself, so this isn't where the joint would break, and its own atoms may also gain by staying on the other face."]}}, "structure": {"about": "The lowest form at the interface, relaxed in r²SCAN, in Å, from the guest outwards. The interface is normal to z.", "cell": [[9.52, 3.298, 0.0], [-7.616, 6.596, 0.0], [0.0, 0.0, 25.485]], "atoms": "O 0.00 0.00 0.00; Si -0.08 -0.86 -1.48; Ti -0.34 -1.58 1.15; Ti 1.65 0.67 0.95; Ti -1.27 1.20 1.07; N 1.29 -0.98 2.20; N -1.57 -0.42 2.28; N 0.33 1.78 2.16; Ni 1.84 0.16 -2.12; Ni -2.17 0.10 -1.83; Si -0.15 1.21 -2.73; Si -2.05 -2.12 -0.96; Si 1.86 2.31 -1.11; Si -2.00 2.30 -1.10; Ti 0.02 0.14 3.44; Ti 2.57 -2.12 1.03; Ti -3.16 -0.96 1.15; Ni 0.00 -3.15 -1.67; Ti 0.59 3.46 0.99; Si 1.86 -2.11 -2.57; Si 3.58 -0.91 -1.06; Ni -0.08 3.32 -1.97; N -0.67 -3.20 2.29; N 3.19 1.26 2.18; N -2.55 2.36 2.23; Ti 0.59 -4.24 1.10; Ti 0.95 -2.63 3.46; Ti 2.84 -0.42 3.43; Ti -1.92 -2.07 3.48; Ti -2.27 -3.70 1.18; Si -4.25 -1.02 -1.05; Ti 1.90 2.33 3.40; Ti -2.87 0.70 3.46; Ti -0.96 2.89 3.43; Ti 4.46 0.15 1.08; Ti -4.10 1.82 0.99; Si -2.03 0.04 -4.12; Si 1.84 0.13 -4.33; Si 3.77 1.18 -2.70; N 2.22 -3.74 2.23; Si -3.95 1.24 -2.62; N 4.11 -1.52 2.22; N -3.52 -2.58 2.29; N -0.31 -1.51 4.71; N -4.45 0.17 2.22; N 1.58 0.69 4.71; N -1.27 1.25 4.71; Si -0.13 -3.13 -4.05; Ni -0.12 1.19 -5.01; Ni 3.71 -3.18 -1.68; Si -0.08 3.41 -4.23; Ni 1.86 -2.11 -4.93; N 2.54 -2.07 4.72; N -3.20 -0.95 4.71; Ni -1.97 -2.09 -5.01; Si -0.07 -1.02 -5.72; Ni 5.59 0.01 -1.69; N 0.63 3.41 4.72; Ti -0.96 -4.83 3.45; Ti 3.80 -3.16 3.45; Ti 5.35 -2.62 0.96; Ti -4.79 -1.50 3.44; Ti -6.01 -0.36 0.94; Ti -1.59 -0.40 5.94; Ti 1.29 -0.97 5.99; Ni -5.87 0.10 -2.06; Ti 0.31 1.78 6.00; Si -5.77 2.19 -1.06; Si 3.74 -3.18 -4.07; N 0.64 -4.29 4.72; Ni 3.80 1.20 -5.02; N -2.24 -3.74 4.71; Si 1.83 2.32 -5.71; Ni -3.89 1.26 -4.97; N 4.41 0.13 4.72; Si -1.99 2.31 -5.74; Si 5.61 -2.11 -2.56; N -4.13 1.79 4.72; Ti 5.68 -0.97 3.46; Ti -0.63 -3.18 5.95; Ti -5.72 1.22 3.43; Ti 3.16 1.23 6.00; Si 3.76 -0.99 -5.72; Ti -2.56 2.34 6.02; Si -3.84 -0.97 -5.73; Si 5.73 0.13 -4.05; N 0.01 0.12 7.18; Si -5.79 0.11 -4.29; Ti -3.52 -2.62 5.94; Si -0.07 1.20 -7.30; Ti 2.22 -3.72 6.02; Ti 4.11 -1.53 6.03; Ti -4.47 0.16 5.99; N 6.94 -2.08 2.23; N 5.37 -2.62 4.72; N -1.92 -2.07 7.09; N -7.32 0.68 2.17; N -6.05 -0.41 4.72; N 0.94 -2.65 7.22; Ni 5.62 -2.10 -4.92; Si 1.86 -2.09 -7.26; N -2.84 0.70 7.22; N 2.83 -0.42 7.25; N 1.89 2.33 7.22; Si -1.96 -2.08 -7.29; Si 7.69 -1.27 -1.04; N -0.96 2.89 7.25; Ni -0.03 -1.01 -8.07; Si -7.73 1.25 -2.65; Si 3.79 1.23 -7.31; Si -3.87 1.24 -7.28; Ti -0.36 -1.54 8.22; Si -5.81 2.33 -5.73; Ni 1.85 2.32 -8.00; Ti -1.22 1.25 8.37; Ni -1.95 2.31 -8.08; Ti 1.54 0.70 8.48; N -0.99 -4.83 7.18; N -4.78 -1.49 7.18; N 3.79 -3.17 7.30; Ti -3.15 -0.98 8.22; Ni 3.76 -0.97 -8.06; Ni -3.84 -0.94 -8.08; Si 1.86 0.13 -8.82; Ti 2.48 -2.09 8.46; Si -1.92 0.11 -8.86; Ti 0.65 3.44 8.48; N 5.67 -0.95 7.22; Ni -7.71 1.25 -4.97; Ti -2.24 -3.68 8.22; N -5.72 1.22 7.25; Ti 6.95 -2.10 5.99; Si -0.08 -3.19 -8.86; Si 5.64 -2.09 -7.26; Ti 0.60 -4.33 8.37; Ti 4.38 0.18 8.37; Si -0.04 3.42 -8.83; Ti -7.31 0.68 6.00; Si 7.51 -0.97 -5.72; Ti -4.10 1.75 8.46; Si 3.75 -3.18 -8.77; Ni -5.80 2.31 -8.07; Ti 5.38 -2.56 8.46; Ti -6.05 -0.45 8.48; Si -0.03 -0.99 -10.40; Si 5.66 0.15 -8.86; Si 0.12 -0.89 10.50; Si -5.77 0.11 -8.83; Si -7.70 1.24 -7.28; Si 1.87 2.33 -10.34; Si -1.92 2.31 -10.39; Si -2.08 2.38 10.48; Si 1.89 2.33 10.53; Ni 7.52 -0.99 -8.07; Si 3.78 -0.95 -10.38; Si -3.83 -0.96 -10.41; Si 3.83 -1.13 10.48; Ni -0.03 1.29 11.15; Si -3.95 -0.89 10.50; Ni 1.86 0.16 -11.15; Ni -1.92 -2.07 10.96; Ni -1.90 0.10 -11.20; Ni -0.08 -3.19 -11.20; Ni 0.00 3.42 -11.16; Ni 1.92 -2.05 11.41; Ni 3.75 1.19 11.15; Si -0.03 1.23 -11.99; Si -1.91 0.12 11.91; Ni 3.77 -3.17 -11.04; Si -5.78 2.31 -10.39; Ni -3.86 1.25 11.41; Si -5.60 2.44 10.48; Si 1.88 0.15 12.00; Si 1.88 -2.07 -11.84; Si -0.03 -3.17 11.91; Si -1.93 -2.07 -12.10; Si 0.01 3.43 12.00; Si -3.84 1.23 -11.84; Ni 5.68 0.17 -11.20; Ni -5.77 0.10 -11.15; Si 3.77 1.22 -11.99; Si 7.56 -0.97 -10.40; Ni 5.70 -2.10 11.41; Si 7.60 -1.12 10.50; Si 3.79 -3.17 12.13; Si 5.70 0.15 11.91; Si 5.67 -2.07 -11.84; Si -5.74 0.11 12.00; Ni -7.57 1.22 11.15; Si -7.64 1.23 -11.99"}, "run_times": ["relaxations with the learned potential PET-MAD, which propose the guest's sites, 4 runs (96 to 189 atoms): 267 to 741 s each on 16 vCPUs (AMD EPYC).", "r²SCAN relaxation, 13 runs (96 to 190 atoms): 122 to 792 s each on 8 vCPUs (AMD EPYC, Intel Xeon).", "r²SCAN single point, with a search for lower electronic states, in the DFT code, 2 runs (96 to 97 atoms): 524 to 556 s each on 8 vCPUs (AMD EPYC, Intel Xeon).", "PBEsol stresses of the perfect crystal, for its lattice, in the DFT code (3 atoms): 6 s on 16 vCPUs (AMD EPYC).", "PBEsol single point, with a search for lower electronic states, in the DFT code, 2 runs (96 to 97 atoms): 257 to 288 s each on 8 vCPUs (AMD EPYC, Intel Xeon).", "RPBE stresses of the perfect crystal, for its lattice, in the DFT code (3 atoms): 6 s on 16 vCPUs (AMD EPYC).", "RPBE single point, with a search for lower electronic states, in the DFT code, 2 runs (96 to 97 atoms): 280 to 368 s each on 8 vCPUs (AMD EPYC, Intel Xeon).", "r²SCAN single point, with a search for lower electronic states, in the DFT code, 3 runs (189 to 190 atoms): 71 to 235 s each on one H200.", "r²SCAN single point, with a search for lower electronic states, in the DFT code, 4 runs (190 atoms): 69 to 256 s each on one H100.", "r²SCAN single point, with a search for lower electronic states, in the DFT code, 3 runs (190 atoms): 1,005 to 1,370 s each on 16 vCPUs (AMD EPYC, Intel Xeon).", "PBEsol single point, with a search for lower electronic states, in the DFT code, 3 runs (190 atoms): 33 to 97 s each on one H100.", "PBEsol single point, with a search for lower electronic states, in the DFT code, 2 runs (189 atoms): 27 to 82 s each on one H200.", "RPBE single point, with a search for lower electronic states, in the DFT code, 3 runs (190 atoms): 33 to 91 s each on one H100.", "RPBE single point, with a search for lower electronic states, in the DFT code, 2 runs (189 atoms): 29 to 85 s each on one H200.", "r²SCAN relaxation, 2 runs (189 to 190 atoms): 32 to 38 s each on one H200.", "r²SCAN relaxation, 4 runs (189 to 190 atoms): 32 to 43 s each on one H100.", "r²SCAN relaxation (190 atoms): 1,229 s on 16 vCPUs (AMD EPYC)."]}